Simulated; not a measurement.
{"formula": "LaMgRu", "space_group": "P-62m", "property": "optical response and colour of a metal", "method": {"name": "r²SCAN", "program": "dft", "known_error": "In our tests on 21 metals, its reflectance near 633 nm missed the measured one by 4 percentage points in the median, but by 19 to 28 in copper, TiN and AuAl₂, and in an earlier test by 38 in VN."}, "notes": ["The spectrum is that of independent particles, without local fields or spin–orbit coupling. The free electrons' damping isn't calculated, but taken as 0.1 eV. The transitions between bands are smeared by 0.1 eV, and their lifetimes, which would smooth peaks and dips, are left out.", "A reflectance is a flat surface's at normal incidence, and the colour is that of its mirror reflection in daylight. They and ε are means over polarisations. The film is free-standing and has that mean ε, and the sunlight is AM1.5G. The sphere is far smaller than the wavelength, and a value for a range is a mean over photon energy.", "r²SCAN misplaces the f levels of La, so the transitions from or to them are unreliable.", "The lowest plasmon is taken as the first energy at which ε₁ rises through zero with an ε₂ under 2, or under 5 if that zero is sharp. The strongest peak of energy loss can lie far higher. Over 8 eV ε₁ often grazes zero, so the plasmon can be many eV wide, and another zero could have counted. Its energy hasn't been tested against measurement."], "structure": {"cell": {"a": 7.298, "c": 4.293}, "sites": [["La", "3f", 0.4174, 0, 0], ["Mg", "3g", 0.7635, 0, 0.5], ["Ru", "1a", 0, 0, 0], ["Ru", "2d", "1/3", "2/3", 0.5]], "relaxed_in": "r²SCAN", "starting_structure": "a calculated one from the Alexandria database"}, "values": {"unscreened_plasma_energy_of_free_electrons_eV": 2.75, "least_unscreened_plasma_energy_over_polarisations_eV": 2.31, "polarisation_of_plasmon_and_onset": "along c", "lowest_plasmon_eV": 12.1, "interband_onset_eV": null, "reflectance_percent": {"450 nm": 61, "550 nm": 63, "633 nm": 64, "650 nm": 64}, "permittivity_at_633_nm": {"ε1": -7.0, "ε2": 29}, "interband_ε2": {"0.5 eV": 67, "0.75 eV": 57, "1 eV": 52, "1.25 eV": 43, "1.5 eV": 37, "2 eV": 28, "3 eV": 13, "5 eV": 6.8}, "plasmonic_quality_−ε1/ε2_at_633_nm": 0.24, "colour_CIELAB": {"L*": 84, "a*": 0, "b*": 2, "C*": 2}, "sunlight_absorbed_by_an_opaque_piece_percent": 37, "daylight_through_a_10_nm_film_percent": 18, "width_of_hyperbolic_range_eV": 0.0, "absorption_of_a_small_sphere_in_water_um2_per_um3": {"400 to 700 nm": 14, "700 to 1350 nm": 3.7}, "mean_interband_ε2_from_800_to_2500_nm": 50}, "ground_state": {"method": "r²SCAN", "program": "dft", "energy_above_hull_meV_per_atom": 80, "magnetic_order": "none"}, "notes_on_the_results": {"notes": ["The free electrons' plasma energy is 2.75 eV (2.3 across c and 3.5 along c). The plasmon is given for light polarised along c, where the crystal conducts best. That polarisation's ε₁ first rises through zero at 0.56 eV, but with an ε₂ of 59 that is too damped to count as a plasmon. The lowest zero that is sharp, or has little loss, is the plasmon at 12.10 eV.", "For light polarised along c, the ε₂ of the transitions between bands is already over 1 at 0.3 eV, the lowest energy that is looked at, so no onset is given. A clear window, in which it stays under 1 just above the plasmon, is looked for only where the plasmon lies under 5 eV.", "At 633 nm, depending on the polarisation, it reflects 63% across c and 67% along c, a contrast of 4 points.", "The absorption of a small sphere of it in water has no strong, clear peak between 0.5 and 5 eV, but rises to 76 μm² per μm³ by 5 eV. The sphere's plasmon needs ε₁ near −3.5 and a small ε₂.", "From 1.08 eV to 1.42 eV, ε₁ is negative for one polarisation and positive for another, and that is the widest of several such stretches. But to count as hyperbolic it has to be larger in size than ε₂ in both, and no such range is 0.05 eV wide. Within that stretch it comes nearest at 1.24 eV, where ε is −3.1 + 39i across c and 8.9 + 53i along c.", "The remaining notes are on the crystal's structure and ground state.", "The crystal lies 80 meV per atom above another structure of this formula, one from OQMD in space group Cmce."]}, "run_times": {"this_property": ["r²SCAN single point with independent-particle optics (9 atoms, 360 k-points, 165 bands, k·p interpolation between the k-points): 3.1 min on 4 vCPUs (Intel Xeon)."]}}